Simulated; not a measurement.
{"guest": "Mg", "face": "Ti(0001)", "about": "Mg in place of Ti, from the face inwards. That bears on whether it gathers at the face of a growing film of Ti, or is buried in it.", "method": "Plane-wave PAW DFT in VASP 6.6.1, with its usual datasets at 450 eV. rev-vdW-DF2 made the structures, from the proposals of the learned potential PET-MAD. RPBE, BEEF-vdW and r²SCAN+rVV10 are single points on those, with all lengths scaled to each one's own lattice. The face is an ideal one, in a small cell with no other defect, and energies are electronic unless they say otherwise. The slab is Ti42, 11.5 Å thick with its lowest 14 atoms held, in a cell of 0.51 nm² by 25 Å. Its k-mesh is 3×3 for structures and 5×5 for energies, which are extrapolated from a Gaussian smearing of 0.2 eV, and have a dipole correction. The slab's runs have no spin, and each state was tested for a magnet from one start in rev-vdW-DF2. Against rev-vdW-DF2's, lengths are +1.8% in RPBE, +0.7% in BEEF-vdW, +0.6% in r²SCAN+rVV10. The guest is counted from solid Mg, and the atom that it replaces from solid Ti.", "search": "One Ti atom was replaced in each of 3 of its planes. At each site, PET-MAD relaxed 32 starts up to 1.5 Å off the site, and DFT the lowest one or two that stayed within 2.4 Å of it and left the other atoms on theirs. Any structure in which whole planes of the film had slid was set aside, even if lower, since these values are for the unfaulted film. The guest may be lower between the atoms, on top of the face, or where a neighbour has filled the site, none of which is sought here, and nor is any barrier.", "known_errors": ["Our check against measurements, mostly quoted ones, had only lone atoms in pure metals, with no halogen and only two on a lattice site. It added the interstitials' zero-point energies. For the deepest H's energy against the enthalpy of solution in the bulk, in 14 cases (H), rev-vdW-DF2 was off by a mean 0.11 eV (24% of their mean size), and by 21% in the changes between them, which met our mark. The first figure is 42% in RPBE, 52% in BEEF-vdW and 23% in r²SCAN+rVV10. For the face's state against the deepest, beside the enthalpy of segregation, in 15 cases (C, S, Si and H), rev-vdW-DF2 was off by a mean 0.29 eV (23% of their mean size), and by 56% in the changes between them, which missed our mark. The first figure is 25% in RPBE, 25% in BEEF-vdW and 30% in r²SCAN+rVV10. Those on a lattice site were off by 0.70 eV (50%) and 0.75 eV (79%), against measurements that we had marked beforehand as weak.", "In random samples, the differences between a case's states and tops moved by a mean 0.01 eV (1% of their mean size) and at most 0.10 eV, in 174 cases, with two more k-points each way in rev-vdW-DF2. Lone atoms' formation energies then moved by a mean 0.01 eV (1% of their mean size) and at most 0.14 eV, in 171 cases. The Bader charges' grid wasn't tested.", "Our DFT code, a second code with its own datasets, differed on the energies between states and tops by a mean 0.02 eV (1% of their mean size) and at most 0.14 eV, in 122 cases, and in r²SCAN+rVV10 by a mean 0.02 eV (1% of their mean size) and at most 0.15 eV, in 122 cases. It didn't repeat the formation energies.", "On lattice sites, a larger slab moved those differences in rev-vdW-DF2 by a mean 0.11 eV (13% of their mean size) and at most 0.53 eV, in 18 cases, and the formation energies by a mean 0.09 eV (5% of their mean size) and at most 0.59 eV, in 20 cases.", "Between the atoms, a larger slab moved those differences in rev-vdW-DF2 by a mean 0.08 eV (4% of their mean size) and at most 0.37 eV, in 9 cases, and the formation energies by a mean 0.05 eV (4% of their mean size) and at most 0.20 eV, in 9 cases.", "With three times the starts, on the same potential, 1 of 119 states and 1 of 15 tops were new or over 0.05 eV lower."], "sites": [{"site_under_the_outermost_atoms_Å": 0.0, "the_guest_lies": "in the site", "formation_energy_eV": {"rev-vdW-DF2": -0.45, "RPBE": -0.38, "BEEF-vdW": -0.41, "r²SCAN+rVV10": -0.49, "range": "0.11 eV, 25% of their mean size", "signs": "agree"}, "energy_over_that_at_4.5_Å_eV": {"rev-vdW-DF2": -0.88, "RPBE": -0.79, "BEEF-vdW": -0.84, "r²SCAN+rVV10": -0.95, "range": "0.16 eV, 18% of their mean size", "signs": "agree"}, "in_rev-vdW-DF2": {"move_off_the_site_Å": 0.53, "height_over_the_clean_face's_outermost_atoms_Å": 0.53, "nearest_neighbours_Å": {"Ti": [3.03, 3.03, 3.03, 3.05, 3.06, 3.06, 3.12, 3.12, 3.13]}, "bader_charge_e": 0.87, "largest_move_of_a_film_atom_Å": 0.15, "it_and_its_neighbours_Å": "Mg 0.00 0.00 0.53; Ti -0.53 -2.93 -0.03; Ti 2.80 1.01 -0.03; Ti -2.27 1.93 -0.03; Ti 2.22 -2.01 -0.05; Ti 0.63 2.94 -0.05; Ti -2.86 -0.92 -0.05; Ti 1.65 -0.33 -2.09; Ti -1.11 -1.26 -2.09; Ti -0.54 1.60 -2.10"}}, {"site_under_the_outermost_atoms_Å": 2.2, "the_guest_lies": "in the site", "formation_energy_eV": {"rev-vdW-DF2": 0.71, "RPBE": 0.69, "BEEF-vdW": 0.7, "r²SCAN+rVV10": 0.73, "range": "0.04 eV, 6% of their mean size", "signs": "agree"}, "energy_over_that_at_4.5_Å_eV": {"rev-vdW-DF2": 0.28, "RPBE": 0.28, "BEEF-vdW": 0.27, "r²SCAN+rVV10": 0.27, "range": "0.01 eV, 4% of their mean size", "signs": "agree"}, "in_rev-vdW-DF2": {"move_off_the_site_Å": 0.12, "height_over_the_clean_face's_outermost_atoms_Å": -2.28, "nearest_neighbours_Å": {"Ti": [2.82, 2.82, 2.82, 2.87, 2.87, 2.87, 2.93, 2.93, 2.93, 2.94, 2.94, 2.94]}, "bader_charge_e": 1.33, "largest_move_of_a_film_atom_Å": 0.1, "it_and_its_neighbours_Å": "Mg 0.00 0.00 -2.28; Ti 0.52 -1.56 0.01; Ti 1.09 1.23 0.01; Ti -1.61 0.33 0.01; Ti -1.70 0.33 -4.57; Ti 0.57 -1.64 -4.57; Ti 1.14 1.31 -4.57; Ti 2.77 0.92 -2.13; Ti -0.59 -2.86 -2.13; Ti -2.18 1.94 -2.13; Ti 0.55 2.88 -2.11; Ti -2.77 -0.96 -2.11; Ti 2.22 -1.92 -2.11"}}, {"site_under_the_outermost_atoms_Å": 4.5, "the_guest_lies": "in the site", "formation_energy_eV": {"rev-vdW-DF2": 0.43, "RPBE": 0.41, "BEEF-vdW": 0.43, "r²SCAN+rVV10": 0.46, "range": "0.05 eV, 12% of their mean size", "signs": "agree"}, "in_rev-vdW-DF2": {"move_off_the_site_Å": 0.06, "height_over_the_clean_face's_outermost_atoms_Å": -4.46, "nearest_neighbours_Å": {"Ti": [2.91, 2.91, 2.91, 2.92, 2.92, 2.92, 2.94, 2.94, 2.94, 2.95, 2.96, 2.96]}, "bader_charge_e": 1.3, "largest_move_of_a_film_atom_Å": 0.08, "it_and_its_neighbours_Å": "Mg 0.00 0.00 -4.46; Ti 1.67 -0.33 -6.82; Ti -1.12 -1.28 -6.82; Ti -0.55 1.61 -6.82; Ti -0.57 1.65 -2.12; Ti 1.71 -0.33 -2.12; Ti -1.14 -1.32 -2.12; Ti -0.54 -2.89 -4.51; Ti 2.77 0.98 -4.51; Ti -2.23 1.91 -4.51; Ti 2.21 -1.96 -4.52; Ti 0.60 2.89 -4.52; Ti -2.81 -0.93 -4.52"}}], "doubts": ["Some of these results are doubtful; see the notes after them."], "notes_on_the_results": {"doubts": ["The clean slab is 0.02 eV lower with spin in rev-vdW-DF2, with a moment of 5.1 μB. Every method's energy includes that gain, and the structure wasn't relaxed with it.", "The state at 4.5 Å is 0.02 eV lower with spin in rev-vdW-DF2, with a moment of 5.0 μB. Every method's energy includes that gain, and the structure wasn't relaxed with it."]}, "run_times": ["rev-vdW-DF2 single points on a crystal at several volumes in VASP, 2 runs (2 atoms): 495 to 539 s each on 16 vCPUs (AMD EPYC).", "RPBE single points on a crystal at several volumes in VASP, 2 runs (2 atoms): 32 to 63 s each on 16 vCPUs (AMD EPYC).", "BEEF-vdW single points on a crystal at several volumes in VASP, 2 runs (2 atoms): 449 to 542 s each on 16 vCPUs (AMD EPYC).", "r²SCAN+rVV10 single points on a crystal at several volumes in VASP, 2 runs (2 atoms): 160 to 168 s each on 16 vCPUs (AMD EPYC).", "a search with the learned potential PET-MAD, 4 runs (42 atoms): 26 to 31 s each on 16 vCPUs (AMD EPYC, Intel Xeon).", "rev-vdW-DF2 relaxation of a slab in VASP, with the learned potential PET-MAD choosing the steps, 5 runs (42 atoms): 1,529 to 2,713 s each on 16 vCPUs (AMD EPYC, Intel Xeon).", "rev-vdW-DF2 single point on a slab in VASP, with Bader's charges by critic2, 4 runs (42 atoms): 1,245 to 3,262 s each on 16 vCPUs (AMD EPYC).", "RPBE, BEEF-vdW and r²SCAN+rVV10 single points on a slab in VASP, 4 runs (42 atoms): 4,445 to 7,223 s each on 16 vCPUs (AMD EPYC).", "rev-vdW-DF2 test for spin in VASP, 3 runs (42 atoms): 7,931 to 10,992 s each on 16 vCPUs (AMD EPYC).", "rev-vdW-DF2 test for spin in VASP (42 atoms): 5,162 s on 32 vCPUs (Intel Xeon)."]}